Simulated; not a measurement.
{"series": "Core levels after adsorption of single atoms on α-quartz SiO₂(0001) with 9.7 geminal silanols per nm²", "what_changes": "the element", "about": "These values are gathered from the members' own records, and the series may have further members that aren't given here. A pair of members is compared in the methods that have both. The methods disagree on it if two put it in opposite orders, each by more than any stated margin, and it's otherwise too close to tell if one is within that margin. Signs are counted likewise. A percentage is null where the mean size is within the margin. Agreement between methods doesn't show that they're right.", "quantities": [{"quantity": "shift from the substrate's own line, of a surface atom that the species has changed, in eV", "methods_and_checks": ["Plane-wave PAW DFT in VASP 6.6.1, as the difference of total energies with and without a core hole, corrected on a surface for the hole's periodic images. Each functional takes the same structure, which r²SCAN+rVV10 in our DFT code relaxed, mostly from a learned potential's proposal. Each element's binding energies are tied to one measured line, so the functionals' agreement on their size shows little, and it's their changes between members that test them. The runs have a frozen core, and on our test molecules r²SCAN's 2p shifts of Al, Si, P and S were on average 6 to 7% larger than all-electron PySCF's, by up to 0.6 eV, and some metals' were off by as large a share or more. A small shift whose initial- and final-state parts nearly cancel can be off by a larger one. A member with unlike atoms of an element gives the sort that its note names. Unless the quantity names an element, that atom can be of another element from one member to the next, as the one that binds comes first. Outside metals each face has its own zero, its vacuum level, so a change of binding energy between faces includes that of their potentials, and spectra wouldn't show it as it stands. Members can differ in their site and coverage, and their own records have the known errors."], "members": [{"member": "O", "note": "1s of surface O bonded to Si, and to O of the species; its own record has a doubt; its sort is unchecked against measurements. Its energy was slow to settle, probably as electrons drifted into a level that the hole pulls down, so every functional's value may include some or all of that transfer.", "HSE06": 1.17, "PBEsol": 1.02}, {"member": "S", "note": "1s of surface O bonded to H and Si, and to S of the species; its sort is unchecked against measurements", "r²SCAN": 1.51, "HSE06": 1.44, "PBEsol": 1.5}]}]}